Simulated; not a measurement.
{"material": "amorphous SiO₂/largely crystalline HfO₂ with an oxide layer of 50% Bi and 50% Ca", "family": "dipole layers between amorphous silica and largely crystalline hafnia", "design": {"dopant": "Ca", "codopant": "Bi", "share": 50}, "added_cations_1e14_per_cm2": {"Bi": 3.63, "Ca": 3.63}, "method": "Learned potentials made this structure. NEP89 quenched the two films, and PET-MAD relaxed them, and then, with every mass set to 25 u, melted the middle of the stack at 5000 K, held it at 3200 K for 4.5 ps, cooled it to 1400 K in 9 ps and then to 100 K, and relaxed it. r²SCAN at 500 eV (PAW, Γ point, dipole correction) then relaxed it for up to 12 steps, towards 0.12 eV/Å. Atoms tagged 0 stayed where the potentials put them, and those tagged 2 moved as one body. The undoped stacks' and crystalline oxides' values were calculated beforehand in the DFT code, with the same PAW files. A threshold shift is the vacuum step of a blank, which is the same stack with a layer of HfO₂, less this stack's.", "check_against_measurements": "This method missed its check: for six elements, differences between mean shifts were 0.32 V off, where 0.25 was allowed and predicting no change gives 0.44. That supports a large change's direction, and not its size. The other quantities are unchecked. No measured shift was compared for Bi. No measured shift was compared for Ca.", "limits": "There is no silicon channel, gate metal or fixed charge, and the layer was put at the interface by hand. The potentials have no explicit long-range electrostatics. PET-MAD's energies favour large dipoles more than r²SCAN's do, so it probably exaggerates differences between layers. The slab's free faces can set its gap. The melt's height is fixed by an assumed volume for each oxide, which the added thickness mostly repeats.", "note": "This is one small glass. Its step scatters from glass to glass by 0.6 to 1.2 V, depending on the layer, so only the mean of many is a prediction. A state's shares are as the DFT code divides it among the atoms, and another division would give other shares.", "zero_of_the_shifts": "The blank only adds HfO₂ to HfO₂, which should shift nothing, yet its vacuum step lies 0.26 ± 0.05 V from that of the stack with no layer, for an unknown cause. So the zero of these shifts is unsure by about that much, and those from the blank were mostly more negative than the measured ones.", "threshold_shift_of_all_cells_V": {"mean": -0.897, "standard_error": 0.081, "cells": 127, "mean_from_the_stack_with_no_layer": -0.626}, "r2SCAN": {"vacuum_step_hafnia_less_silica_eV": -0.777, "slab_gap_eV": 3.96, "highest_filled_state_shares": {"Si": 0.01, "O": 0.8, "Hf": 0.02, "Bi": 0.17, "Ca": 0.01}, "lowest_empty_state_shares": {"Si": 0.03, "O": 0.49, "Hf": 0.06, "Bi": 0.39, "Ca": 0.03}, "threshold_shift_V": -0.619, "largest_force_left_eV_per_angstrom": 0.084, "dopants": {"Bi": {"effective_coordination_number": 3.99, "oxygen_bond_angstrom": 2.208, "share_of_its_oxygens_on_Si": 0.43, "share_of_its_oxygens_on_Hf": 0.57}, "Ca": {"effective_coordination_number": 4.39, "oxygen_bond_angstrom": 2.294, "share_of_its_oxygens_on_Si": 0.53, "share_of_its_oxygens_on_Hf": 0.47}}, "Si_O_Si_bridges": 42, "oxygens_on_one_Si": 12, "O_O_bonds": 0}, "structure_from_the_learned_potentials": {"cell_angstrom": [10.5, 10.5, 29.0], "elements": "Si O O Si O O O O O O O O O O Si O O O O Si O Si O Si O O O Si O O Si O Si Si O O O O O Si O O Si Si Si Si Si O O O O O O Si Si O O O Si Si Si Si O O O O O O Si Si O O O O Hf O O Hf Hf O O Hf O O O O O Hf Hf O O Hf Hf O O Hf O O O O O Hf O O O Hf Hf Hf O O Hf O O O Hf O O O O O O O O Hf O Hf Hf Hf Hf O O O O O O O O Hf Hf Hf Hf O O O O Bi O O Ca O Bi O O Ca Bi Ca Bi Ca O O O O", "tags": "100111110011010010000000101011011001100100010100000110010011110011111001221221222221111112221121211121212221121212221122112211212111221212221111111111111111111111", "positions_angstrom": [[5.679, 5.17, 9.835], [6.033, 1.217, 6.254], [3.886, 8.082, 8.57], [3.594, 3.246, 10.907], [8.995, 3.303, 9.247], [0.862, 6.141, 11.757], [10.231, 1.042, 9.454], [7.097, 5.382, 10.504], [4.447, 2.524, 7.98], [1.002, 2.716, 5.217], [4.088, 3.365, 16.255], [8.481, 5.982, 14.416], [8.086, 0.843, 7.94], [1.661, 7.775, 9.801], [3.244, 1.565, 8.51], [6.092, 9.52, 7.786], [3.148, 7.414, 12.15], [9.304, 9.105, 7.989], [6.905, 5.936, 5.982], [1.547, 9.244, 5.821], [5.449, 5.414, 8.233], [9.769, 4.477, 8.45], [0.288, 3.91, 7.35], [2.596, 6.413, 5.944], [6.834, 10.482, 12.036], [10.462, 9.365, 5.542], [8.577, 9.824, 10.313], [6.982, 0.121, 6.956], [4.603, 6.25, 10.434], [3.67, 2.627, 12.397], [2.14, 1.703, 5.832], [2.515, 4.436, 10.72], [4.605, 6.761, 11.944], [4.805, 9.402, 8.757], [7.857, 9.764, 5.888], [8.474, 6.485, 19.694], [1.135, 8.93, 12.016], [8.753, 5.523, 7.76], [1.642, 5.239, 5.346], [5.472, 10.062, 14.717], [5.622, 3.816, 6.081], [9.032, 7.354, 5.925], [8.516, 5.862, 6.196], [8.408, 0.116, 11.738], [4.952, 2.414, 6.43], [9.698, 2.353, 10.345], [9.152, 8.893, 6.353], [4.192, 6.049, 5.924], [2.104, 0.169, 5.28], [2.278, 7.878, 5.239], [9.487, 4.816, 5.334], [2.958, 1.924, 10.066], [0.259, 3.298, 11.177], [5.515, 5.344, 6.597], [2.284, 7.912, 8.321], [4.954, 9.722, 10.392], [2.138, 6.531, 7.499], [2.01, 1.713, 7.468], [9.1, 10.45, 8.901], [1.678, 7.547, 11.422], [0.946, 4.778, 10.838], [9.419, 5.411, 15.594], [3.814, 0.082, 8.348], [1.738, 9.137, 7.424], [0.2, 5.266, 9.503], [8.714, 1.703, 11.455], [5.009, 3.717, 10.32], [4.596, 10.11, 13.146], [5.557, 9.548, 11.909], [0.465, 4.179, 5.759], [3.65, 2.209, 5.482], [5.786, 7.947, 12.032], [7.245, 10.11, 23.716], [1.997, 3.099, 23.734], [7.256, 8.251, 19.616], [1.997, 10.104, 23.722], [4.44, 6.596, 23.783], [2.216, 8.457, 19.667], [5.87, 3.099, 22.242], [9.684, 3.103, 23.78], [7.244, 3.106, 23.71], [0.624, 10.104, 22.25], [9.686, 6.606, 23.774], [9.171, 3.863, 16.092], [0.894, 10.077, 20.113], [0.823, 8.309, 18.118], [8.999, 6.363, 16.889], [2.116, 4.688, 16.106], [7.194, 4.794, 19.641], [1.997, 6.606, 23.732], [4.441, 3.094, 23.778], [0.626, 3.105, 22.259], [2.058, 4.872, 19.635], [8.86, 1.329, 17.315], [10.01, 4.854, 21.964], [4.718, 10.134, 18.226], [2.033, 8.352, 21.77], [6.184, 9.961, 19.921], [3.587, 8.351, 18.11], [3.321, 6.582, 19.987], [7.281, 8.353, 21.765], [4.775, 3.017, 18.105], [10.008, 8.355, 21.958], [1.264, 2.937, 16.405], [2.036, 4.856, 21.777], [8.539, 8.354, 23.347], [3.289, 1.346, 23.355], [10.272, 10.108, 17.635], [0.826, 6.626, 20.15], [7.283, 4.862, 21.761], [2.098, 1.372, 19.651], [4.44, 10.096, 23.78], [8.602, 3.544, 19.05], [9.686, 10.104, 23.773], [8.536, 1.354, 23.344], [7.28, 1.355, 21.758], [8.826, 8.846, 18.522], [5.982, 6.618, 20.1], [10.009, 1.357, 21.96], [4.753, 1.347, 21.959], [3.428, 10.181, 19.833], [6.387, 0.927, 14.835], [4.758, 4.85, 21.968], [3.289, 8.346, 23.356], [3.316, 3.219, 19.474], [4.615, 6.636, 18.484], [8.536, 4.854, 23.347], [10.055, 6.806, 18.537], [5.871, 10.1, 22.248], [1.228, 10.206, 16.283], [3.292, 1.2, 17.885], [0.542, 1.342, 18.368], [2.033, 1.359, 21.77], [4.757, 8.348, 21.965], [5.822, 4.89, 18.097], [7.246, 6.605, 23.726], [0.894, 3.153, 20.132], [0.627, 6.605, 22.256], [5.876, 6.6, 22.253], [3.292, 4.847, 23.36], [10.078, 3.076, 17.771], [6.115, 8.121, 17.924], [3.118, 5.41, 17.74], [2.937, 4.751, 14.32], [6.337, 8.749, 14.599], [4.706, 3.814, 14.05], [5.855, 1.356, 17.975], [5.238, 5.697, 12.978], [7.498, 6.29, 12.48], [0.553, 4.964, 18.146], [0.379, 9.265, 14.151], [9.16, 9.734, 15.819], [9.16, 10.1, 13.046], [7.642, 7.97, 16.096], [2.592, 1.203, 15.724], [2.58, 0.415, 12.036], [8.452, 1.19, 15.17], [7.523, 1.452, 19.463], [4.434, 10.108, 15.972], [0.519, 5.664, 15.4], [1.324, 0.562, 13.778], [6.06, 3.166, 20.087]]}, "structure_after_r2SCAN": {"cell_angstrom": [10.5, 10.5, 29.0], "elements": "Si O O Si O O O O O O O O O O Si O O O O Si O Si O Si O O O Si O O Si O Si Si O O O O O Si O O Si Si Si Si Si O O O O O O Si Si O O O Si Si Si Si O O O O O O Si Si O O O O Hf O O Hf Hf O O Hf O O O O O Hf Hf O O Hf Hf O O Hf O O O O O Hf O O O Hf Hf Hf O O Hf O O O Hf O O O O O O O O Hf O Hf Hf Hf Hf O O O O O O O O Hf Hf Hf Hf O O O O Bi O O Ca O Bi O O Ca Bi Ca Bi Ca O O O O", "tags": "100111110011010010000000101011011001100100010100000110010011110011111001221221222221111112221121211121212221121212221122112211212111221212221111111111111111111111", "positions_angstrom": [[5.631, 5.145, 9.83], [6.033, 1.217, 6.254], [3.886, 8.082, 8.57], [3.536, 3.238, 10.912], [9.0, 3.285, 9.227], [0.806, 6.136, 11.756], [10.201, 0.997, 9.505], [7.073, 5.322, 10.437], [4.447, 2.524, 7.98], [1.002, 2.716, 5.217], [3.677, 3.392, 16.111], [8.091, 5.88, 14.268], [8.086, 0.843, 7.94], [1.62, 7.781, 9.78], [3.244, 1.565, 8.51], [6.092, 9.52, 7.786], [3.076, 7.46, 12.094], [9.304, 9.105, 7.989], [6.905, 5.936, 5.982], [1.547, 9.244, 5.821], [5.449, 5.414, 8.233], [9.769, 4.477, 8.45], [0.288, 3.91, 7.35], [2.596, 6.413, 5.944], [6.664, 10.608, 12.025], [10.462, 9.365, 5.542], [8.406, 9.845, 10.275], [6.982, 0.121, 6.956], [4.587, 6.257, 10.418], [3.557, 2.631, 12.402], [2.14, 1.703, 5.832], [2.474, 4.441, 10.704], [4.533, 6.806, 11.916], [4.805, 9.402, 8.757], [7.857, 9.764, 5.888], [7.953, 6.481, 19.496], [0.989, 8.901, 11.998], [8.753, 5.523, 7.76], [1.642, 5.239, 5.346], [5.119, 10.143, 14.641], [5.622, 3.816, 6.081], [9.032, 7.354, 5.925], [8.516, 5.862, 6.196], [8.24, 0.136, 11.7], [4.952, 2.414, 6.43], [9.66, 2.339, 10.354], [9.152, 8.893, 6.353], [4.192, 6.049, 5.924], [2.104, 0.169, 5.28], [2.278, 7.878, 5.239], [9.487, 4.816, 5.334], [2.913, 1.928, 10.053], [0.218, 3.291, 11.189], [5.515, 5.344, 6.597], [2.284, 7.912, 8.321], [4.918, 9.736, 10.362], [2.138, 6.531, 7.499], [2.01, 1.713, 7.468], [9.06, 10.437, 8.911], [1.594, 7.551, 11.401], [0.909, 4.771, 10.853], [9.026, 5.334, 15.444], [3.814, 0.082, 8.348], [1.738, 9.137, 7.424], [0.183, 5.262, 9.509], [8.652, 1.704, 11.448], [4.951, 3.708, 10.328], [4.354, 10.159, 13.04], [5.431, 9.603, 11.904], [0.465, 4.179, 5.759], [3.65, 2.209, 5.482], [5.701, 8.004, 12.006], [6.679, 10.128, 23.509], [1.431, 3.117, 23.526], [6.762, 8.249, 19.422], [1.431, 10.121, 23.514], [3.874, 6.614, 23.575], [1.734, 8.459, 19.47], [5.303, 3.117, 22.035], [9.118, 3.121, 23.572], [6.678, 3.124, 23.502], [0.058, 10.122, 22.043], [9.12, 6.624, 23.566], [8.758, 3.806, 15.984], [0.331, 10.067, 19.852], [0.391, 8.273, 17.894], [8.608, 6.334, 16.696], [1.755, 4.695, 15.871], [6.694, 4.81, 19.447], [1.431, 6.624, 23.525], [3.874, 3.112, 23.57], [0.06, 3.123, 22.052], [1.56, 4.911, 19.441], [8.435, 1.303, 17.25], [9.444, 4.872, 21.757], [4.255, 10.156, 18.058], [1.467, 8.369, 21.563], [5.666, 9.96, 19.712], [3.135, 8.379, 17.937], [2.823, 6.6, 19.789], [6.715, 8.371, 21.558], [4.314, 3.009, 17.983], [9.442, 8.373, 21.751], [0.866, 2.973, 16.241], [1.47, 4.874, 21.57], [7.973, 8.372, 23.14], [2.723, 1.364, 23.148], [9.884, 10.105, 17.565], [0.316, 6.652, 19.964], [6.717, 4.879, 21.554], [1.657, 1.411, 19.475], [3.874, 10.114, 23.573], [8.098, 3.554, 18.88], [9.12, 10.122, 23.566], [7.97, 1.372, 23.137], [6.714, 1.372, 21.551], [8.384, 8.816, 18.38], [5.46, 6.638, 19.907], [9.442, 1.375, 21.753], [4.187, 1.365, 21.751], [2.903, 10.192, 19.66], [5.984, 1.032, 14.788], [4.192, 4.868, 21.76], [2.723, 8.364, 23.148], [2.805, 3.255, 19.327], [4.136, 6.652, 18.282], [7.97, 4.872, 23.14], [9.56, 6.833, 18.369], [5.305, 10.118, 22.04], [0.835, 10.254, 16.18], [2.893, 1.262, 17.754], [0.172, 1.376, 18.165], [1.467, 1.376, 21.563], [4.191, 8.366, 21.757], [5.348, 4.91, 17.901], [6.68, 6.623, 23.519], [0.338, 3.187, 19.89], [0.061, 6.622, 22.048], [5.309, 6.618, 22.045], [2.726, 4.865, 23.153], [9.678, 3.103, 17.712], [5.676, 8.091, 17.72], [2.631, 5.441, 17.547], [2.706, 4.827, 14.151], [6.032, 8.869, 14.508], [4.513, 3.875, 14.034], [5.416, 1.372, 17.792], [5.134, 5.743, 12.954], [7.413, 6.347, 12.31], [0.07, 5.0, 17.983], [0.116, 9.251, 14.117], [8.805, 9.707, 15.734], [8.941, 9.99, 12.969], [7.259, 7.962, 15.961], [2.165, 1.266, 15.573], [2.341, 0.416, 11.97], [8.075, 1.181, 15.132], [7.041, 1.463, 19.284], [4.036, 10.118, 15.85], [0.116, 5.583, 15.182], [1.026, 0.564, 13.668], [5.532, 3.181, 19.875]]}, "run_times": ["melt and quench of 2 cells with the learned potential PET-MAD, 64 runs (162 atoms): 3,067 to 6,773 s each on 4 vCPUs (AMD EPYC, Intel Xeon).", "r²SCAN relaxation, 128 runs (162 atoms): 112 to 903 s each on 16 vCPUs (AMD EPYC, Intel Xeon).", "HSE06 single point, 4 runs (162 atoms): 463 to 796 s each on 16 vCPUs (AMD EPYC)."]}